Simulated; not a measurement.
{"material": "Rh(111) on ZnO(10−10) (wurtzite structure)", "family": "metal films on oxides and halides", "design": {"metal": "Rh(111)", "substrate": "ZnO(10-10)"}, "interface": "Rh(111) on ZnO(10−10) (wurtzite structure)", "metal_structure": "fcc", "model": "A clean film on a clean face, at 0 K. It is strained to a common cell with at least six of its atoms to a layer, and never to a smaller one or a multiple of that, even where the two lattices match, so it usually meets the face at many different sites. The work of adhesion is the work to part them, or twice the metal's surface energy if that is less. The contact angle follows from it by the Young–Dupré equation.", "method": "r²SCAN+rVV10 with PAW at 450 eV, in the DFT code. The learned potential PET-MAD searched for the face's reconstruction and the film's placing, and DFT relaxed the lowest that it found, with the ceramic's lower half held and the film's outer layers rigid. There is no dipole correction. Each material's crystal and surface energy, and an insulator's band edges, were calculated once beforehand, and aren't among this design's timed runs.", "check_against_measurements": {"summary": "The work of adhesion was compared with published wetting, mostly read at second hand (Harding 1970, Ogino 1973, Li 1992, Gladkikh 2015, and others). Nearly all is of liquid drops, whose works were divided by 0.78, the median ratio of the liquids' measured tensions to the calculated surface energies. On 46 pairs, changes were 0.73 J/m² off, against 0.84 for predicting none, but changes of substrate alone were no better than predicting none, and Fe, Co and Ni on silica came out about 1 J/m² too low. So the least change is supported only for a change of metal. A single contact angle, fitted to all pairs, does better, at 0.60. Pairs that reacted in the laboratory were left out, though some are allowed here, such as Ti on MgO. The angle was not scored, and the height and the barrier are unchecked. Three pairs that were found later, on Y₂O₃ and BaTiO₃, were missed by 0.4 to 0.6 J/m², and leave those figures nearly as they are. Only 16 of the listed crystals were compared, so the rest are unchecked, as are films of Sb, Bi and compounds.", "properties": {"work of adhesion": {"bar": "missed, with an error in a change of 0.73 J/m² where at most 0.45 was allowed, and 73% of signs right where 80% were needed", "least_change_taken_as_resolved": "0.8 J/m²"}}, "failed": {"a work of adhesion's change between two substrates": "an error in a change of 0.68 J/m², against a bar of 0.45 and 0.60 for predicting no change"}}, "warnings": ["A barrier below about 1 eV may be no barrier at all, since r²SCAN's Fermi level stops near its own conduction edge, which lies up to 0.8 eV below HSE06's."], "work_of_adhesion_J_per_m2": 1.86, "work_to_part_J_per_m2": 1.86, "work_to_part_before_sides_relax_J_per_m2": 2.42, "work_to_part_by_PET_MAD_J_per_m2": 1.4, "given_back_as_sides_relax_J_per_m2": {"film": 0.11, "ceramic": 0.46}, "contact_angle_degrees": 108, "metal_surface_energy_J_per_m2": 2.67, "ceramic_surface_energy_mean_of_both_faces_J_per_m2": 1.3, "first_layer_above_highest_ceramic_atom_angstrom": 2.09, "first_layer_to_nearest_ceramic_atom": {"Rh–Zn": {"least_angstrom": 2.46, "mean_angstrom": 2.75, "film_atoms": 16, "film_atoms_near_the_least": 9, "near_means_within_angstrom": 0.35}, "Rh–O": {"least_angstrom": 2.14, "mean_angstrom": 2.74, "film_atoms": 16, "film_atoms_near_the_least": 6, "near_means_within_angstrom": 0.35}}, "in_the_top_angstrom_of_a_cell_of_the_bare_face": "2 O and 2 Zn", "area_angstrom2": 100.5, "film_principal_strains": [0.0183, -0.007], "angle_as_laid_between_film_shortest_in_plane_bond_and_face_shortest_repeat_degrees": 13.9, "k_mesh": [3, 3, 1], "electron_barrier_with_HSE06_edges_eV": 0.46, "ceramic_HSE06_gap_on_its_mesh_eV": 2.56, "barrier_range_over_the_middle_atoms_eV": 0.46, "barrier_definition": "The bulk's HSE06 conduction edge, lined up on the electrostatic potential at the slab's middle atoms, less the slab's r²SCAN+rVV10 Fermi level. The range is the span of those atoms' line-ups. That span is between single sites of a thin, relaxed slab, and isn't the mean's error. In 173 test designs the innermost atoms alone moved the mean by at most about 0.25 eV.", "bulk_HSE06_and_r2SCAN_edges_seconds_on_16_CPUs": 14, "structure_relaxed_by_PET_MAD": {"cell_angstrom": [[-9.676, 0.0, 0.0], [-3.225, -10.391, 0.0], [0.0, 0.0, 26.207]], "elements": ["Zn", "Zn", "Zn", "Zn", "Zn", "Zn", "O", "O", "O", "O", "O", "O", "Zn", "Zn", "Zn", "Zn", "Zn", "Zn", "O", "O", "O", "O", "O", "O", "Zn", "Zn", "Zn", "Zn", "Zn", "Zn", "O", "O", "O", "O", "O", "O", "Zn", "Zn", "Zn", "Zn", "Zn", "Zn", "O", "O", "O", "O", "O", "O", "Zn", "Zn", "Zn", "Zn", "Zn", "Zn", "O", "O", "O", "O", "O", "O", "Zn", "Zn", "Zn", "Zn", "Zn", "Zn", "O", "O", "O", "O", "O", "O", "Rh", "Rh", "Rh", "Rh", "Rh", "Rh", "Rh", "Rh", "Rh", "Rh", "Rh", "Rh", "Rh", "Rh", "Rh", "Rh", "Rh", "Rh", "Rh", "Rh", "Rh", "Rh", "Rh", "Rh", "Rh", "Rh", "Rh", "Rh", "Rh", "Rh", "Rh", "Rh", "Rh", "Rh", "Rh", "Rh", "Rh", "Rh", "Rh", "Rh", "Rh", "Rh", "Rh", "Rh", "Rh", "Rh", "Rh", "Rh", "Rh", "Rh", "Rh", "Rh", "Rh", "Rh", "Rh", "Rh", "Rh", "Rh", "Rh", "Rh", "Rh", "Rh", "Rh", "Rh"], "positions_angstrom": [[-6.453, -5.029, 5.77], [-3.228, -5.029, 5.77], [-6.453, -10.224, 5.77], [-9.678, -5.029, 5.77], [-3.228, -10.224, 5.77], [-9.678, -10.224, 5.77], [-6.45, -3.21, 5.5], [-3.225, -3.21, 5.5], [-6.45, -8.405, 5.5], [-9.675, -3.21, 5.5], [-3.225, -8.405, 5.5], [-9.675, -8.405, 5.5], [-8.062, -2.612, 6.318], [-4.837, -2.612, 6.318], [-8.062, -7.808, 6.318], [-1.612, -2.612, 6.318], [-4.837, -7.808, 6.318], [-11.287, -7.808, 6.318], [-8.066, -0.645, 6.381], [-4.84, -0.645, 6.381], [-8.066, -5.841, 6.381], [-1.615, -0.645, 6.381], [-4.84, -5.841, 6.381], [-11.291, -5.841, 6.381], [-8.063, -5.194, 8.28], [-4.838, -5.194, 8.28], [-8.063, -10.389, 8.28], [-1.613, -5.194, 8.28], [-4.838, -10.389, 8.28], [-11.288, -10.389, 8.28], [-8.063, -3.222, 8.28], [-4.838, -3.222, 8.28], [-8.063, -8.418, 8.28], [-1.613, -3.222, 8.28], [-4.838, -8.418, 8.28], [-11.288, -8.418, 8.28], [-6.45, -2.587, 9.178], [-3.226, -2.577, 9.153], [-6.453, -7.788, 9.159], [-9.677, -2.561, 9.134], [-3.225, -7.81, 9.163], [-9.671, -7.828, 9.18], [-6.462, -0.605, 9.264], [-3.237, -0.604, 9.23], [-6.441, -5.808, 9.248], [-9.686, -0.593, 9.235], [-3.216, -5.834, 9.188], [-9.67, -5.842, 9.188], [-6.355, -5.205, 11.146], [-3.109, -5.235, 11.058], [-3.369, -0.016, 11.138], [-9.611, -5.167, 11.024], [-0.122, -0.004, 11.14], [-6.525, -0.066, 11.206], [-6.508, -3.241, 11.049], [-3.235, -3.281, 10.999], [-6.458, -8.428, 11.04], [-9.736, -3.211, 10.993], [-3.184, -8.429, 11.045], [-9.577, -8.469, 11.058], [-8.162, -2.679, 11.982], [-4.843, -2.824, 11.993], [-7.993, -7.762, 12.051], [-1.666, -2.693, 11.997], [-4.827, -7.828, 11.943], [-11.189, -7.835, 11.921], [-8.211, -0.648, 12.098], [-4.913, -0.82, 12.044], [-8.031, -5.71, 12.031], [-1.759, -0.701, 11.992], [-4.684, -5.863, 12.009], [-11.167, -5.84, 11.977], [-9.116, -7.359, 14.294], [-6.45, -6.734, 14.263], [-13.586, -6.043, 14.08], [-10.941, -5.433, 14.034], [-9.874, -9.895, 14.25], [-7.222, -9.264, 14.214], [-14.285, -8.663, 14.284], [-11.73, -8.009, 14.319], [-10.634, -12.566, 14.311], [-8.04, -11.783, 14.126], [-15.029, -11.215, 14.074], [-12.41, -10.604, 14.127], [-8.267, -4.845, 13.985], [-8.898, -14.497, 14.214], [-15.945, -13.837, 14.164], [-13.234, -13.228, 14.21], [-10.581, -6.909, 16.4], [-7.94, -6.282, 16.384], [-5.317, -5.607, 16.383], [-12.385, -4.98, 16.299], [-11.366, -9.532, 16.394], [-8.738, -8.885, 16.378], [-6.115, -8.24, 16.386], [-13.2, -7.538, 16.389], [-12.168, -12.144, 16.389], [-9.522, -11.453, 16.392], [-6.879, -10.835, 16.338], [-13.935, -10.218, 16.337], [-12.986, -14.77, 16.283], [-10.381, -14.093, 16.345], [-7.739, -13.381, 16.319], [-14.786, -12.784, 16.325], [-12.049, -6.5, 18.52], [-9.428, -5.85, 18.52], [-6.808, -5.201, 18.52], [-4.188, -4.552, 18.52], [-12.855, -9.098, 18.52], [-10.235, -8.448, 18.52], [-7.614, -7.799, 18.52], [-4.994, -7.149, 18.52], [-13.662, -11.695, 18.52], [-11.041, -11.046, 18.52], [-8.421, -10.396, 18.52], [-5.8, -9.747, 18.52], [-14.468, -14.293, 18.52], [-11.847, -13.644, 18.52], [-9.227, -12.994, 18.52], [-6.606, -12.345, 18.52], [-9.093, -7.366, 20.707], [-6.472, -6.716, 20.707], [-13.527, -6.067, 20.707], [-10.907, -5.417, 20.707], [-9.899, -9.964, 20.707], [-7.278, -9.314, 20.707], [-14.334, -8.665, 20.707], [-11.713, -8.015, 20.707], [-10.705, -12.561, 20.707], [-8.085, -11.912, 20.707], [-15.14, -11.262, 20.707], [-12.519, -10.613, 20.707], [-8.286, -4.768, 20.707], [-8.891, -14.51, 20.707], [-15.946, -13.86, 20.707], [-13.326, -13.211, 20.707]]}, "structure_relaxed_by_DFT": {"cell_angstrom": [[-9.676, 0.0, 0.0], [-3.225, -10.391, 0.0], [0.0, 0.0, 26.207]], "elements": ["Zn", "Zn", "Zn", "Zn", "Zn", "Zn", "O", "O", "O", "O", "O", "O", "Zn", "Zn", "Zn", "Zn", "Zn", "Zn", "O", "O", "O", "O", "O", "O", "Zn", "Zn", "Zn", "Zn", "Zn", "Zn", "O", "O", "O", "O", "O", "O", "Zn", "Zn", "Zn", "Zn", "Zn", "Zn", "O", "O", "O", "O", "O", "O", "Zn", "Zn", "Zn", "Zn", "Zn", "Zn", "O", "O", "O", "O", "O", "O", "Zn", "Zn", "Zn", "Zn", "Zn", "Zn", "O", "O", "O", "O", "O", "O", "Rh", "Rh", "Rh", "Rh", "Rh", "Rh", "Rh", "Rh", "Rh", "Rh", "Rh", "Rh", "Rh", "Rh", "Rh", "Rh", "Rh", "Rh", "Rh", "Rh", "Rh", "Rh", "Rh", "Rh", "Rh", "Rh", "Rh", "Rh", "Rh", "Rh", "Rh", "Rh", "Rh", "Rh", "Rh", "Rh", "Rh", "Rh", "Rh", "Rh", "Rh", "Rh", "Rh", "Rh", "Rh", "Rh", "Rh", "Rh", "Rh", "Rh", "Rh", "Rh", "Rh", "Rh", "Rh", "Rh", "Rh", "Rh", "Rh", "Rh", "Rh", "Rh", "Rh", "Rh"], "positions_angstrom": [[-6.453, -5.029, 5.77], [-3.228, -5.029, 5.77], [-6.453, -10.224, 5.77], [-9.678, -5.029, 5.77], [-3.228, -10.224, 5.77], [-9.678, -10.224, 5.77], [-6.45, -3.21, 5.5], [-3.225, -3.21, 5.5], [-6.45, -8.405, 5.5], [-9.675, -3.21, 5.5], [-3.225, -8.405, 5.5], [-9.675, -8.405, 5.5], [-8.062, -2.612, 6.318], [-4.837, -2.612, 6.318], [-8.062, -7.808, 6.318], [-1.612, -2.612, 6.318], [-4.837, -7.808, 6.318], [-11.287, -7.808, 6.318], [-8.066, -0.645, 6.381], [-4.84, -0.645, 6.381], [-8.066, -5.841, 6.381], [-1.615, -0.645, 6.381], [-4.84, -5.841, 6.381], [-11.291, -5.841, 6.381], [-8.063, -5.194, 8.28], [-4.838, -5.194, 8.28], [-8.063, -10.389, 8.28], [-1.613, -5.194, 8.28], [-4.838, -10.389, 8.28], [-11.288, -10.389, 8.28], [-8.063, -3.222, 8.28], [-4.838, -3.222, 8.28], [-8.063, -8.418, 8.28], [-1.613, -3.222, 8.28], [-4.838, -8.418, 8.28], [-11.288, -8.418, 8.28], [-6.449, -2.59, 9.183], [-3.225, -2.58, 9.16], [-6.454, -7.795, 9.164], [-9.678, -2.568, 9.14], [-3.226, -7.811, 9.163], [-9.67, -7.83, 9.184], [-6.461, -0.61, 9.244], [-3.236, -0.608, 9.21], [-6.443, -5.815, 9.223], [-9.685, -0.6, 9.213], [-3.217, -5.838, 9.17], [-9.67, -5.847, 9.174], [-6.367, -5.204, 11.122], [-3.117, -5.236, 11.051], [-3.359, -0.018, 11.127], [-9.605, -5.177, 11.026], [-0.119, -0.01, 11.124], [-6.525, -0.068, 11.188], [-6.521, -3.242, 11.034], [-3.248, -3.288, 10.983], [-6.452, -8.434, 11.022], [-9.75, -3.225, 10.976], [-3.182, -8.437, 11.02], [-9.571, -8.479, 11.04], [-8.183, -2.706, 11.985], [-4.856, -2.832, 11.992], [-7.986, -7.784, 12.049], [-1.681, -2.713, 12.001], [-4.817, -7.825, 11.934], [-11.191, -7.83, 11.895], [-8.207, -0.659, 12.075], [-4.91, -0.823, 12.017], [-8.022, -5.727, 12.022], [-1.752, -0.72, 11.964], [-4.702, -5.861, 11.978], [-11.173, -5.839, 11.959], [-9.113, -7.379, 14.254], [-6.434, -6.746, 14.216], [-13.573, -6.049, 14.08], [-10.934, -5.445, 14.044], [-9.867, -9.917, 14.22], [-7.225, -9.282, 14.196], [-14.275, -8.67, 14.267], [-11.713, -8.023, 14.289], [-10.62, -12.564, 14.272], [-8.034, -11.797, 14.11], [-15.027, -11.206, 14.066], [-12.4, -10.615, 14.092], [-8.242, -4.85, 14.023], [-8.877, -14.502, 14.192], [-15.933, -13.844, 14.164], [-13.245, -13.22, 14.191], [-10.568, -6.91, 16.36], [-7.936, -6.285, 16.349], [-5.316, -5.623, 16.358], [-12.379, -4.977, 16.289], [-11.36, -9.534, 16.366], [-8.729, -8.877, 16.359], [-6.106, -8.226, 16.363], [-13.184, -7.54, 16.359], [-12.158, -12.132, 16.351], [-9.524, -11.462, 16.365], [-6.885, -10.834, 16.314], [-13.94, -10.209, 16.317], [-12.978, -14.752, 16.267], [-10.375, -14.091, 16.317], [-7.734, -13.392, 16.301], [-14.77, -12.775, 16.303], [-12.045, -6.5, 18.48], [-9.425, -5.851, 18.48], [-6.804, -5.201, 18.48], [-4.184, -4.552, 18.48], [-12.852, -9.098, 18.48], [-10.231, -8.448, 18.48], [-7.611, -7.799, 18.48], [-4.99, -7.15, 18.48], [-13.658, -11.696, 18.48], [-11.037, -11.046, 18.48], [-8.417, -10.397, 18.48], [-5.796, -9.747, 18.48], [-14.464, -14.293, 18.48], [-11.844, -13.644, 18.48], [-9.223, -12.994, 18.48], [-6.603, -12.345, 18.48], [-9.089, -7.366, 20.667], [-6.468, -6.717, 20.667], [-13.523, -6.067, 20.667], [-10.903, -5.418, 20.667], [-9.895, -9.964, 20.667], [-7.275, -9.314, 20.667], [-14.33, -8.665, 20.667], [-11.709, -8.016, 20.667], [-10.701, -12.562, 20.667], [-8.081, -11.912, 20.667], [-15.136, -11.263, 20.667], [-12.516, -10.613, 20.667], [-8.282, -4.768, 20.667], [-8.887, -14.51, 20.667], [-15.942, -13.86, 20.667], [-13.322, -13.211, 20.667]]}, "run_times": ["search of a film's placings with PET-MAD (136 atoms): 99 s on 16 vCPUs (AMD EPYC).", "r²SCAN+rVV10 relaxation of a slab, 5 runs (64 to 136 atoms): 57 to 553 s each on 16 vCPUs (AMD EPYC, Intel Xeon).", "r²SCAN+rVV10 levels of a slab (136 atoms): 147 s on 16 vCPUs (AMD EPYC)."]}